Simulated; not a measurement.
{"formula": "MnFe2F8", "space_group": "I-42m", "property": "orbital make-up of the electronic states", "method": {"name": "r²SCAN+U (U = 1.7 eV on Mn and 2.5 eV on Fe), with Löwdin's projections of the states", "program": "our DFT code", "known_error": "In our tests on eleven compounds of Cr to Ni, VASP's U, which acts on other orbitals than our DFT code's, gave the d states 1 to 9 points more of the valence edge, in one made the lowest empty state another band's, and moved the d states' centre up by up to 0.4 eV and the anion's p down by up to 0.6 in the five where those were compared, while another choice of orbitals often changes a share by 10 to 60% of itself."}, "notes": ["Our DFT code projects the states on free atoms' orbitals, made orthogonal by Löwdin's method, and our own script averages over energy, so counts and shares are approximate.", "A shell's centre is the mean energy of the middle 80% of its filled states, over all its element's atoms, and its marks are the means around their 10% and 90% points. Its count includes its share of the bonds, so a formally empty shell has one too.", "What a shell has below the lowest energy that is counted, as in the 2s bands of N, O and F, is left out, so its count can be short.", "Energies are from the valence-band top, and states are counted down to −12 eV. A shell may have gaps between its marks, so its centre is a mean and needn't be a level. Weight in a distant band can pull a mark far out, and the centre too.", "The U lowers the filled states of the shell that it acts on and raises the empty ones, so these figures depend on its size.", "The shares of the highest filled and the lowest empty state are means over any states that are degenerate with them. Those within 0.3 eV can differ, since a flatter band nearby can outweigh that state.", "The rest of the states lies in shells that aren't named, such as most elements' outer s, or in no orbital, as between the atoms. Most metals' empty p shells aren't projected on, so their neighbours' counts and shares take in part of that weight.", "The remaining notes are on the crystal's structure and ground state.", "In our tests on five chlorides and bromides, the gap in r²SCAN with a U was up to 1.5 eV too narrow. We have tested no fluoride, whose gap may be several eV too narrow.", "r²SCAN+U can choose the wrong magnetic order, or give one to a crystal that really has none."], "values": {"filled_shells": {"Mn 3d": {"electrons_per_atom": 5.1, "centre_eV": -1.19, "lower_mark_eV": -4.4, "upper_mark_eV": -0.1}, "Fe 3d": {"electrons_per_atom": 5.5, "centre_eV": -6.31, "lower_mark_eV": -7.7, "upper_mark_eV": -2.4}, "F 2p": {"electrons_per_atom": 5.7, "centre_eV": -3.6, "lower_mark_eV": -5.9, "upper_mark_eV": -2.0}}, "shares_within_0.3_eV_of_the_valence_band_top_percent": {"Mn 3d": 74, "F 2p": 17, "Fe 3d": 5, "the rest": 3}, "shares_within_0.3_eV_of_the_conduction_band_bottom_percent": {"Fe 3d": 91, "F 2p": 8, "the rest": 1}, "shares_of_the_highest_filled_state_percent": {"Mn 3d": 73, "F 2p": 20, "Fe 3d": 3, "the rest": 4}, "shares_of_the_lowest_empty_state_percent": {"Fe 3d": 93, "F 2p": 6, "the rest": 1}}, "structure": {"cell": {"a": 4.698, "c": 11.343}, "sites": [["Mn", "2a", 0, 0, 0], ["Fe", "4e", 0, 0, 0.3206], ["F", "8i", 0.2042, 0.2042, 0.1896], ["F", "8i", 0.2171, 0.2171, 0.427]], "relaxed_in": "r²SCAN+U (U = 1.7 eV on Mn and 2.5 eV on Fe)", "starting_structure": "a calculated one from the Open Quantum Materials Database"}, "ground_state": {"method": "r²SCAN+U", "program": "our DFT code", "energy_above_hull_meV_per_atom": 31, "magnetic_order": "antiferromagnetic"}, "notes_on_the_results": {"notes": ["The remaining notes are on the crystal's structure and ground state.", "The crystal's relaxation began in space group I-4 with 11 atoms in the primitive cell, and ended within 0.03 Å of the higher symmetry of space group I-42m."]}, "run_times": {"this_property": ["Our DFT code, r²SCAN+U single point with density of states (22 atoms, 108 k-points, 720-point k-mesh for the density of states, spin-polarised): 40 s on 16 vCPUs (AMD EPYC)."]}}